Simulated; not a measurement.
{"fragment": "Cl", "formula": "Cl", "covered_by": "N*, 16 in the cell, or 10.9 a nm²", "face": "θ-CuAl₂(001)", "about": "Part of a network of reactions for the thermal atomic layer deposition of CuAl2 on itself. The slab was cut from the crystal at rev-vdW-DF2's lattice (a = 6.044, c = 4.870 Å), and is 7.1 Å thick, with its lowest 55% of atoms held and Al outermost. In rev-vdW-DF2 it had the lowest surface energy of 29 endings of 9 low-index faces that aren't polar, each in its smallest cell, at chemical potentials midway between those of the film's equilibria with its two neighbouring solids. In rev-vdW-DF2's tests of this slab with Cl, CO and an adatom, a finer k-mesh than the energies' moved an energy of adsorption by up to 0.07 eV (5.8%), a wider cell (where the site was the same) by 0.02 eV (1.8%), and more held layers by 0.10 eV (8.0%), where the percentages are of those energies' mean size. The film is taken to be this form of the crystal, though it may grow in another, or be amorphous.", "method": "Plane-wave PAW DFT in our DFT code. rev-vdW-DF2 made the structures and vibrations, from starts that learned potentials proposed, and r²SCAN+rVV10, optB88-vdW and RPBE are single points on those structures. optB88-vdW is close kin to rev-vdW-DF2, so their agreement shows little. RPBE has no dispersion, so it binds large fragments too weakly, to the slab and to each other. A star marks what is adsorbed. Energies are electronic, with no zero-point energy unless they say so. PET-MAD ran with D3 dispersion. The slab is Al64Cu24, with its lowest 48 atoms held, in a cell of 1.46 nm² by 25 Å, with a dipole correction. Its k-mesh is 3×3 for structures and 3×3 for energies, which are extrapolated from a Gaussian smearing of 0.2 eV. Each energy had a search for lower electronic states. rev-vdW-DF2's also tested for a magnet, and the other methods have spin only where it found one. In a bond or a structure the slab's atoms are marked (s) and the layer's (l), and z is from the slab's highest atom under the layer alone. Atoms count as bonded within 1.22 times the sum of their covalent radii plus 0.1 Å, and hollows of different stacking aren't told apart. Wavenumbers are with the slab held still, so by the reduced mass the stretch of a bond to one of its atoms is too low, by up to about half where that atom is much the lighter. The layer is held still too, so the stretch of a heavy atom's bond to one of its light atoms can be several times too low. The layer's copies are spectators, and whatever the equation names is added to them. Every structure has that same count, which stay whole on the slab but are arranged anew, and its energy is taken against the layer alone, as its own search arranged it, which needn't be the lowest way. What is added can squeeze the spectators into the rest of a small cell, which can cost more than on a wide face at this coverage. Only a metal atom that is added, bare or in a complex, may bond to spectators, and not if one of its ligands is their like. Any other bond to one counts as another species, and so as another step. Whether such a layer would form, or last at a process's temperature, isn't tested here.", "the_layer_alone_in_rev-vdW-DF2": {"copies_by_their_bonds": {"N to 3 Al and 1 Cu": 8, "N to 3 Al": 8}, "it_rebuilds_the_face": "It moves atoms of the slab by up to about 1.4 Å."}, "known_errors": ["Against 9 binding energies of H, O and small molecules on Ru, Rh and Ir, derived from measurements, the mean absolute error was 0.33 eV (29% of the mean size) in rev-vdW-DF2, 0.49 (43%) in r²SCAN+rVV10, 0.33 (29%) in optB88-vdW and 0.29 (25%) in RPBE. In rev-vdW-DF2, all of them were too strong. RPBE's error is mostly that of NH₃ and two alkanes, which it binds too weakly or not at all. In rev-vdW-DF2, 7 differences between them of over 0.2 eV (0.61 on average) were 25% off, and 100% had the right sign. So rev-vdW-DF2 missed our pass mark (0.2 eV and 25%, with differences under 50% off and 85% right in sign). Trends between faces are barely tested. No measured case had a halogen, a precursor or a large ligand, or was on Mo or a compound.", "That check is of clean faces. Among spectators only two values were checked, water's binding among O on Ru and CO's barrier to burning among O on Rh (with 0.44 of a layer, against the measured 0.5), and the mean absolute error was 0.18 eV (20% of the mean size) in rev-vdW-DF2, 0.33 (37%) in r²SCAN+rVV10, 0.18 (21%) in optB88-vdW and 0.27 (30%) in RPBE. These are too few for a pass.", "A lower arrangement may exist. A fragment that is no step's reactant has seldom had such a start.", "Of 161 random states and tops on covered faces, a search twice as long from another seed found one lower by over 0.1 eV for 29 (18%), by 1.12 eV at most, and only a higher one for 25. It found one for 1 of the 2 that had none.", "In 14 random cases with no spin in the narrower cells, VASP's r²SCAN+rVV10 gave the saddles' heights over their two ends within 0.008 eV of this program's on average (1.0% of their mean size), and 0.04 eV at worst."], "search": "The learned potential PET-MAD relaxed 56 starts, and then 32 changes to the lowest. Some were set aside, as two spectators came within bonding distance (21 starts); it bonded to a spectator (3 starts). Another learned potential relaxed the lowest again. DFT relaxed 5 of the proposed structures.", "reaction": "Cl(g) → Cl*", "its_energy_eV": {"covered": {"rev-vdW-DF2": -3.86, "r²SCAN+rVV10": -3.91, "optB88-vdW": -3.96, "RPBE": -3.45, "range": "0.51 eV, 13% of their mean size (0.10 eV without RPBE)", "signs": "agree"}, "clean": {"rev-vdW-DF2": -3.9, "r²SCAN+rVV10": -3.91, "optB88-vdW": -3.94, "RPBE": -3.58}}, "rise_from_the_clean_face_eV": {"rev-vdW-DF2": 0.04, "r²SCAN+rVV10": 0.0, "optB88-vdW": -0.02, "RPBE": 0.13, "range": "0.15 eV, of values near zero (0.06 eV without RPBE)", "signs": "too near zero to tell"}, "in_rev-vdW-DF2": {"bonded": "Cl to 2 Al", "bonded_on_the_clean_face": "Cl to 1 Al", "bonds_to_the_slab_Å": {"Cl1–Al(s)": [2.35, 2.55]}, "bader_charge_e": -0.84, "work_function_eV": {"the_layer_alone": 3.91, "with_it": 4.26}, "wavenumbers_cm-1": "102 119 243", "to_the_nearest_spectators_Å": ["Cl1–N(l) 2.89", "Cl1–N(l) 3.23", "Cl1–N(l) 3.27"], "structure_Å": "Cl1 0.00 0.00 2.26; Al(s) 1.23 0.26 0.27; Al(s) -1.66 0.19 0.33; N(l) -0.25 1.36 -0.28; N(l) -1.70 -1.74 0.15; N(l) 1.36 -1.73 -0.16"}, "notes_on_the_results": {"doubts": ["Cl*, with the layer, moves an atom of the slab by about 1.7 Å, so it doesn't simply lie on the face as that was cut."]}, "run_times": ["a search for a fragment's layers with the learned potential PET-MAD (112 atoms): 2,345 s on 16 vCPUs (AMD EPYC).", "anneals by molecular dynamics, and relaxations with a learned potential, and not DFT (104 atoms): 102 s on one shared H100.", "relaxations with a learned potential, and not DFT, 2 runs (104 to 105 atoms): 1 s each on one shared H100.", "rev-vdW-DF2 relaxation of a slab in our DFT code, 9 runs (104 to 105 atoms): 72 to 414 s each on 16 vCPUs (AMD EPYC, Intel Xeon).", "rev-vdW-DF2 single point on a slab in our DFT code, with a search for lower electronic states, 5 runs (104 to 105 atoms): 68 to 499 s each on 16 vCPUs (AMD EPYC, Intel Xeon).", "a search for a fragment's poses with the learned potential PET-MAD (89 atoms): 58 s on 16 vCPUs (AMD EPYC).", "a search for a fragment's poses among spectators with the learned potential PET-MAD (105 atoms): 396 s on 16 vCPUs (AMD EPYC).", "r²SCAN+rVV10 single point on a slab in our DFT code, with a search for lower electronic states, 2 runs (104 to 105 atoms): 169 to 188 s each on 16 vCPUs (AMD EPYC).", "optB88-vdW single point on a slab in our DFT code, with a search for lower electronic states, 2 runs (104 to 105 atoms): 48 to 59 s each on 16 vCPUs (AMD EPYC).", "RPBE single point on a slab in our DFT code, with a search for lower electronic states, 2 runs (104 to 105 atoms): 37 to 44 s each on 16 vCPUs (AMD EPYC).", "rev-vdW-DF2 force constants of an adsorbate by finite differences in our DFT code (105 atoms): 137 s on 16 vCPUs (AMD EPYC)."]}